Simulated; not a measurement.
{"film": "porous organosilicate glass (SiCOH) with two methyl groups to three Si", "guest": "Ga", "charge": "+1", "method": "Plane-wave PAW DFT in our DFT code, at Γ, in fixed periodic cells with one added atom of the guest. Many starts were proposed by a learned potential, and r²SCAN found every structure here, with a cutoff of 330 eV, coarse grids and a held total spin. Energies are single points at those structures, with a free spin and the program's search for lower electronic states, in r²SCAN, r²SCAN+rVV10 and PBEsol at 570 eV, and in HSE06 and DD-PBE0 at 510 eV. (The cutoffs are smooth, and the program's warnings quote their upper ends, 10% higher.) Another method may prefer another site, spin or path than r²SCAN's. DD-PBE0 is PBE0 with 1/ε∞ of exact exchange, here 0.54. A full shell with a wide gap was tested for a magnetic state only in r²SCAN. There is no spin–orbit coupling, and no thermal or zero-point term. A cell's highest filled and lowest empty Kohn–Sham levels are given where they lie at the guest, shifted for its images, which can put them outside the gap.", "cells": "The film is modelled by 5 periodic cells, with no surface, which were chosen from 12 for a low energy and a wide gap. Each was built from chosen groups, with no dangling bond, by Wooten, Winer and Weaire's bond switching on our own rough springs, at a chosen 1.12 g/cm³ and around a pore about 1 nm wide, so its chemistry is assumed, and a deposited film has more defects. The learned potential PET-MAD-S 1.6 then relaxed each, with or without a brief anneal, and kept whichever of 50 or more local disturbances lowered it, and r²SCAN+rVV10 relaxed it to zero stress. This record uses 3 of them.", "check_against_measurements": "This film and charge haven't been checked. In the method's main check, which it missed, singly charged ions' barriers in SiO₂ and As₂Se₃ were about a quarter too low. Six looser comparisons were from 56% too low to 31% too high, and four disputed or doubtful measurements were missed by factors of 2 to 9.", "known_errors": "Cells' barriers scatter by a median 21% of their mean. A missed chain leaves a barrier too high, and a missed site too low. Searched twice as hard from another seed, 11 barriers under 2.8 eV moved by a mean of 7% (37% at worst). Higher ones are usually too high: 11 moved by a mean of 12% (39% at worst), mostly downwards. The RPA, at r²SCAN's structures, differed from 113 full shells' barriers by a mean of 4%, and VASP's r²SCAN from 14 barriers by 1%. In cells four times as large, 9 barriers at charge +1 moved by a mean of 1.4%, and 3 other saddles weren't found again. Real films have rarer and deeper traps, and other defects, than a few small cells do.", "film_alone": {"atoms_in_a_cell": {"Si": 27, "C": 18, "O": 45, "H": 54}, "density_g_per_cm3": 1.29, "r²SCAN_permittivity_at_Γ_as_a_median_of_three_cells": {"static": 2.59, "optical": 1.85}, "gap_at_Γ_eV": {"r²SCAN": 6.39, "r²SCAN+rVV10": 6.26, "PBEsol": 5.65, "HSE06": 7.02, "DD-PBE0": 10.24}}, "definitions": "A cell's barrier is the highest top on the lowest chain of hops found that takes the guest from its lowest site to a site at least 10 Å away, and counts from the lowest site. The search, in r²SCAN, pulled the guest from the low sites in many directions, ran elastic bands between some of them, converged the saddles that mattered, and relaxed to both sides of each. The other methods were run only at the first site and r²SCAN's one or two highest tops, so they can miss their own highest. It's that atom's own barrier, with no field and no other defect. The charge is the whole cell's, and the barrier has no correction for its images. The film's strain energy is that of its atoms as they stand, with the guest taken away, over the untouched film. Its lasting change compares the last site with the first, each emptied and relaxed. Two of the film's atoms count as bonded up to 0.33 Å over their covalent radii's sum, unless both are Si, Ge, B or P and they share two or more N, O or C neighbours. A bond is listed as broken or made only if their distance also changes by over 0.5 Å, and a metal's contacts with metals, Si or Ge aren't listed.", "this_charge's_mean_energy_over_the_stablest_at_mid-gap_eV": {"r²SCAN": 0.0, "HSE06": 0.0}, "mean_barrier_eV": {"r²SCAN": 0.49, "r²SCAN+rVV10": 0.5, "PBEsol": 0.5, "HSE06": 0.45, "DD-PBE0": 0.45}, "methods_spread_percent_of_r²SCAN's": 10, "methods_agree_on_the_cells'_order": true, "rates": {"about": "log₁₀ of the rate a second of such a move, from each method's mean barrier, with an assumed prefactor of 10¹³ a second, no field, and the film and the charge unchanged. An error of 0.2 eV is 1.5 powers of ten at 400 °C.", "100 °C": {"r²SCAN": 6.4, "r²SCAN+rVV10": 6.2, "PBEsol": 6.2, "HSE06": 6.9, "DD-PBE0": 6.9, "r²SCAN's_slowest_and_fastest_cells": [5.1, 8.2]}, "400 °C": {"r²SCAN": 9.3, "r²SCAN+rVV10": 9.3, "PBEsol": 9.3, "HSE06": 9.6, "DD-PBE0": 9.6, "r²SCAN's_slowest_and_fastest_cells": [8.6, 10.3]}}, "by_cell": {"cell 1": {"search": "99 pulls and 1 bands met 60 sites and 17 converged saddles, in 5,772 force calls, of which the last 3,982 gained little or nothing.", "barrier_eV": {"r²SCAN": 0.52, "r²SCAN+rVV10": 0.47, "PBEsol": 0.52, "HSE06": 0.58, "DD-PBE0": 0.55}, "r²SCAN": {"lowest_site": {"film's_bonds_changed": "none", "neighbours_Å": "O 2.23, O 2.46", "guest's_Bader_charge_e": 0.83, "cell's_moment_μB": 0, "lowest_empty_level": {"over_the_film's_valence_edge_eV": 4.16, "share_on_the_guest": 0.57}, "film's_strain_energy_eV": 0.56, "atoms_within_3.6_Å_of_the_guest_xyz": "O 0.77 -2.02 0.53; O -1.31 -1.31 1.63; O 2.26 0.74 1.12; H -0.43 2.06 2.04; H 0.96 -0.10 -2.94; Si -0.18 -2.50 1.82; O 3.10 -1.24 -0.35; Si 2.23 -2.56 -0.05; Si 2.00 2.30 1.61; C 0.45 2.37 2.59"}, "highest_top": {"distance_from_the_lowest_site_Å": 11.8, "film's_bonds_changed_since_then": "none", "neighbours_Å": "O 2.25, O 2.46", "guest's_Bader_charge_e": 0.84, "cell's_moment_μB": 0, "lowest_empty_level": {"over_the_film's_valence_edge_eV": 3.6, "share_on_the_guest": 0.65}, "film's_strain_energy_eV": 0.73, "atoms_within_3.6_Å_of_the_guest_xyz": "O 1.53 -1.17 -1.16; O 1.02 -1.90 1.17; O 0.10 1.86 -1.83; H -1.58 2.10 1.15; Si 1.52 -2.57 -0.24; H 0.03 2.84 1.10; C -0.98 2.89 0.69; Si -1.06 2.84 -1.16; H -0.71 -3.21 -0.95; Si 2.69 -0.52 -2.16"}, "hops": [{"top_eV": 0.37, "top_is": "the highest point of a pull or a band, as no saddle converged", "neighbours_at_the_top_Å": "O 2.19", "next_site_eV": 0.3, "neighbours_there_Å": "O 2.44, O 2.46", "guest_moves_Å": 1.9, "film's_largest_move_Å": 1.0}, {"top_eV": 0.49, "neighbours_at_the_top_Å": "O 2.16", "next_site_eV": 0.3, "neighbours_there_Å": "O 2.21, O 2.21", "guest_moves_Å": 3.6, "film's_largest_move_Å": 0.7}, {"top_eV": 0.42, "neighbours_at_the_top_Å": "O 2.33", "next_site_eV": 0.04, "neighbours_there_Å": "O 2.30, O 2.31", "guest_moves_Å": 3.7, "film's_largest_move_Å": 1.5}, {"top_eV": 0.25, "neighbours_at_the_top_Å": "O 2.22", "next_site_eV": 0.06, "neighbours_there_Å": "O 2.30, O 2.35", "guest_moves_Å": 3.5, "film's_largest_move_Å": 1.8, "lesser_sites_passed": 1}, {"top_eV": 0.49, "neighbours_at_the_top_Å": "O 2.28", "next_site_eV": 0.22, "neighbours_there_Å": "O 2.25, O 2.30", "guest_moves_Å": 3.5, "film's_largest_move_Å": 1.6}, {"top_eV": 0.52, "neighbours_at_the_top_Å": "O 2.25, O 2.46", "next_site_eV": 0.04, "neighbours_there_Å": "O 2.33", "guest_moves_Å": 3.9, "film's_largest_move_Å": 2.1}], "film's_bonds_changed_at_the_end": "none", "lasting_change_in_the_film_eV": 0.12}}, "cell 2": {"search": "169 pulls and 5 bands met 45 sites and 18 converged saddles, in 5,700 force calls, of which the last 3,651 gained little or nothing.", "barrier_eV": {"r²SCAN": 0.36, "r²SCAN+rVV10": 0.4, "PBEsol": 0.32, "HSE06": 0.23, "DD-PBE0": 0.26}, "r²SCAN": {"lowest_site": {"film's_bonds_changed": "none", "neighbours_Å": "O 2.41, O 2.45", "guest's_Bader_charge_e": 0.84, "cell's_moment_μB": 0, "highest_filled_level": {"over_the_film's_valence_edge_eV": -1.06, "share_on_the_guest": 0.45}, "lowest_empty_level": {"over_the_film's_valence_edge_eV": 4.27, "share_on_the_guest": 0.61}, "film's_strain_energy_eV": 0.49, "atoms_within_3.6_Å_of_the_guest_xyz": "O 1.02 2.12 -0.56; O 2.18 0.52 0.98; O -1.19 1.67 1.45; O 2.06 -1.99 0.46; O -2.99 0.78 -0.15; Si -2.30 2.13 0.34; Si 2.41 2.01 0.34; H 0.30 -2.32 -2.13; Si 2.65 -0.96 1.56; H 1.61 -1.18 -2.52; O -1.48 2.77 -0.89; C 1.38 -2.23 -2.31; Si 0.03 3.32 -1.09; O 0.16 0.71 3.44"}, "highest_top": {"distance_from_the_lowest_site_Å": 11.1, "film's_bonds_changed_since_then": "none", "neighbours_Å": "O 2.41", "guest's_Bader_charge_e": 0.85, "cell's_moment_μB": 0, "lowest_empty_level": {"over_the_film's_valence_edge_eV": 3.78, "share_on_the_guest": 0.61}, "film's_strain_energy_eV": 0.53, "atoms_within_3.6_Å_of_the_guest_xyz": "O 0.01 0.68 -2.31; O -1.84 1.68 -0.87; O 1.61 -2.03 0.63; H -0.19 -0.38 2.82; H -2.39 -1.01 1.28; H 1.37 0.45 2.57; Si -1.58 1.16 -2.40; C 0.89 -0.46 2.96; O 2.07 1.99 -1.38; Si 1.59 1.09 -2.65; O -1.14 -3.19 -0.35; Si 1.65 -2.00 2.28; H -1.80 1.98 2.21; O 2.42 -0.30 -2.62; O -2.45 -0.18 -2.61"}, "hops": [{"top_eV": 0.24, "neighbours_at_the_top_Å": "O 2.14", "next_site_eV": 0.08, "neighbours_there_Å": "O 2.23, O 2.27", "guest_moves_Å": 6.6, "film's_largest_move_Å": 0.4, "lesser_sites_passed": 2}, {"top_eV": 0.14, "neighbours_at_the_top_Å": "O 2.11", "next_site_eV": 0.1, "neighbours_there_Å": "O 2.18, O 2.33", "guest_moves_Å": 1.8, "film's_largest_move_Å": 0.3}, {"top_eV": 0.31, "neighbours_at_the_top_Å": "O 2.21", "next_site_eV": 0.18, "neighbours_there_Å": "O 2.37", "guest_moves_Å": 2.9, "film's_largest_move_Å": 1.1, "lesser_sites_passed": 1}, {"top_eV": 0.36, "neighbours_at_the_top_Å": "O 2.41", "next_site_eV": 0.23, "neighbours_there_Å": "O 2.39, O 2.43", "guest_moves_Å": 3.1, "film's_largest_move_Å": 0.7}], "film's_bonds_changed_at_the_end": "none", "lasting_change_in_the_film_eV": 0.0}}, "cell 3": {"search": "102 pulls and 2 bands met 42 sites and 9 converged saddles, in 4,469 force calls, of which the last 3,706 gained little or nothing.", "barrier_eV": {"r²SCAN": 0.58, "r²SCAN+rVV10": 0.62, "PBEsol": 0.65, "HSE06": 0.54, "DD-PBE0": 0.54}, "r²SCAN": {"lowest_site": {"film's_bonds_changed": "none", "neighbours_Å": "O 2.25, O 2.26", "guest's_Bader_charge_e": 0.83, "cell's_moment_μB": 0, "lowest_empty_level": {"over_the_film's_valence_edge_eV": 3.53, "share_on_the_guest": 0.7}, "film's_strain_energy_eV": 0.55, "atoms_within_3.6_Å_of_the_guest_xyz": "O -0.34 2.00 -0.97; O -0.52 1.65 1.44; Si -0.64 2.93 0.38; O 0.80 0.78 -2.91; H 3.15 -0.16 0.15; O -0.20 -0.16 3.21; Si 0.19 2.23 -2.54; Si -0.83 1.31 3.03; H 0.92 -2.22 -2.42"}, "highest_top": {"distance_from_the_lowest_site_Å": 6.4, "film's_bonds_changed_since_then": "none", "neighbours_Å": "O 2.08", "guest's_Bader_charge_e": 0.85, "cell's_moment_μB": 0, "lowest_empty_level": {"over_the_film's_valence_edge_eV": 2.85, "share_on_the_guest": 0.74}, "film's_strain_energy_eV": 0.52, "atoms_within_3.6_Å_of_the_guest_xyz": "O -0.87 0.97 1.62; Si -0.95 -0.13 2.90; O 0.56 -0.66 3.04; H -0.76 3.15 -0.55; O -1.93 -1.29 2.38; Si -1.12 2.66 1.82"}, "hops": [{"top_eV": 0.47, "neighbours_at_the_top_Å": "O 2.40", "next_site_eV": 0.33, "neighbours_there_Å": "O 2.23, O 2.27", "guest_moves_Å": 4.8, "film's_largest_move_Å": 0.4, "lesser_sites_passed": 3}, {"top_eV": 0.58, "neighbours_at_the_top_Å": "O 2.08", "next_site_eV": 0.09, "neighbours_there_Å": "O 2.25, O 2.28", "guest_moves_Å": 5.8, "film's_largest_move_Å": 0.3}, {"top_eV": 0.33, "neighbours_at_the_top_Å": "O 2.44", "next_site_eV": 0.24, "neighbours_there_Å": "O 2.40, O 2.46", "guest_moves_Å": 2.9, "film's_largest_move_Å": 0.4}], "film's_bonds_changed_at_the_end": "none", "lasting_change_in_the_film_eV": 0.0}}}, "run_times": ["further relaxations at one charge, in r²SCAN at the searches' cutoff, in our DFT code, 3 runs (145 atoms): 1,186 to 1,299 s each on 8 vCPUs (AMD EPYC, AMD EPYC 9755).", "a stretch of the search for hops, in r²SCAN at the searches' cutoff, in our DFT code, 6 runs (145 atoms): 1,068 to 7,833 s each on 16 vCPUs (AMD EPYC, Intel Xeon, Intel Xeon 6975P-C).", "single points in r²SCAN, with the search for lower states, in our DFT code, 9 runs (144 to 145 atoms): 117 to 826 s each on 8 vCPUs (AMD EPYC, Intel Xeon).", "single points in r²SCAN, then r²SCAN+rVV10, then PBEsol, with the search for lower states, in our DFT code, 9 runs (145 atoms): 98 to 271 s each on 8 vCPUs (AMD EPYC, Intel Xeon).", "single points in HSE06, then DD-PBE0, with the search for lower states, in our DFT code, 6 runs (145 atoms): 17 to 35 s each on one H100.", "relaxations of the film with the guest taken out, in r²SCAN at the searches' cutoff, in our DFT code, 3 runs (144 atoms): 204 to 276 s each on 4 vCPUs (AMD EPYC, Intel Xeon).", "bands that could complete a lower chain, in r²SCAN at the searches' cutoff, in our DFT code (145 atoms): 21 s on one H100.", "single points in HSE06, then DD-PBE0, with the search for lower states, in our DFT code, 3 runs (145 atoms): 376 to 778 s each on 16 vCPUs (Intel Xeon)."]}